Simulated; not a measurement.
{"formula": "GdPtSi", "space_group": "I4_1md", "property": "Mössbauer parameters", "of": {"nucleus": "155Gd"}, "method": {"name": "r²SCAN", "program": "dft", "known_error": "In our tests its isomer shifts missed 17 measured ones by 0.02 mm/s on average, of a range of 0.7."}, "notes": ["The parameters are for atoms at rest. Velocities are for the γ ray of 86.5 keV. The coupling is eQVzz, for the ground level's tabulated quadrupole moment Q of +1270 mb (Stone, IAEA, INDC(NDS)-0833, 2021).", "The isomer shift is against a source in SmPd₃, from the density at the nucleus by a straight line that is fitted to the measured shifts of 17 sites. Thirteen of those sites are in closely related silicides, and none is in an oxide. In our tests on three metals, Vzz was 0.4 to 1.6 times the measured one.", "Spin–orbit coupling is left out, which can move the gradients at and beside Gd and Pt. In our tests it moved some heavy elements' by next to nothing, and Bi's in Bi₂Se₃ by over half.", "The gradients are those of the magnetic state, whose order, uneven filling of the orbitals or slight distortion can give a site a gradient or an asymmetry that the structure's symmetry forbids.", "Where the asymmetry is near 1, the signs and Vzz's axis say little.", "A range runs over a site's atoms, which the magnetic state makes differ.", "The remaining notes are on the crystal's structure and ground state.", "r²SCAN can choose the wrong magnetic order in a metal."], "caution": "The crystal's structure or ground state is in some doubt; see the notes after the results.", "values": {"sites": {"Gd": {"isomer_shift_mm_per_s": 0.49, "quadrupole_coupling_mm_per_s": 1.13, "Vzz_1e21_V_per_m2": 2.58, "asymmetry": {"from": 0.86, "to": 0.94}, "Vzz_axis": "along c"}}}, "structure": {"cell": {"a": 4.134, "c": 14.327}, "sites": [["Gd", "4a", 0, 0, 0], ["Pt", "4a", 0, 0, 0.4139], ["Si", "4a", 0, 0, 0.581]], "relaxed_in": "r²SCAN", "starting_structure": "a calculated one from the Materials Project"}, "ground_state": {"method": "r²SCAN", "program": "dft", "energy_above_hull_meV_per_atom": 0, "magnetic_order": "antiferromagnetic", "kind_of_order_is_decided_in_this_method": false}, "notes_on_the_results": {"notes": ["No hyperfine field is given, since in our tests at Eu and Gd its contact part was 3 to 8 times the whole measured field.", "The remaining notes are on the crystal's structure and ground state.", "The magnetic order is undecided, since the lowest states are too close to rank with confidence."]}, "run_times": {"this_property": ["r²SCAN single point with electric field gradients, 2 runs (24 atoms, spin-polarised): 3.9 min (200 k-points) and 10 min (441 k-points) on 16 vCPUs (AMD EPYC)."]}}